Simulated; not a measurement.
{"formula": "Rh2Pt3", "space_group": "I4/mmm", "property": "optical response and colour of a metal", "method": {"name": "r²SCAN", "program": "dft", "known_error": "In our tests on 21 metals, its reflectance near 633 nm missed the measured one by 4 percentage points in the median, but by 19 to 28 in copper, TiN and AuAl₂, and in an earlier test by 38 in VN."}, "notes": ["The spectrum is that of independent particles, without local fields or spin–orbit coupling. The free electrons' damping isn't calculated, but taken as 0.1 eV. The transitions between bands are smeared by 0.1 eV, and their lifetimes, which would smooth peaks and dips, are left out.", "A reflectance is a flat surface's at normal incidence, and the colour is that of its mirror reflection in daylight. They and ε are means over polarisations. The film is free-standing and has that mean ε, and the sunlight is AM1.5G. The sphere is far smaller than the wavelength, and a value for a range is a mean over photon energy.", "These are the figures of the magnetic order that is given, and can change much with that order. The plasma energy and colour can be far off if the moments are false.", "The lowest plasmon is taken as the first energy at which ε₁ rises through zero with an ε₂ under 2, or under 5 if that zero is sharp.", "The remaining notes are on the crystal's structure and ground state.", "The magnetic orders were compared without spin–orbit coupling, which is strong on Rh, and can change which is lowest.", "r²SCAN can give a metal moments that are too large, or that the real one lacks, and can choose the wrong order."], "structure": {"cell": {"a": 2.744, "c": 19.56}, "sites": [["Rh", "4e", 0, 0, 0.4009], ["Pt", "2a", 0, 0, 0], ["Pt", "4e", 0, 0, 0.1976]], "relaxed_in": "r²SCAN", "starting_structure": "a calculated one from the Alexandria database"}, "values": {"unscreened_plasma_energy_of_free_electrons_eV": 6.7, "least_unscreened_plasma_energy_over_polarisations_eV": 5.72, "polarisation_of_plasmon_and_onset": "across c", "lowest_plasmon_eV": null, "interband_onset_eV": null, "reflectance_percent": {"450 nm": 74, "550 nm": 77, "633 nm": 79, "650 nm": 80}, "permittivity_at_633_nm": {"ε1": -27, "ε2": 25}, "interband_ε2": {"0.5 eV": 277, "0.75 eV": 122, "1 eV": 60, "1.25 eV": 44, "1.5 eV": 34, "2 eV": 24, "3 eV": 13, "5 eV": 4.4}, "plasmonic_quality_−ε1/ε2_at_633_nm": 1.1, "colour_CIELAB": {"L*": 91, "a*": 0, "b*": 3, "C*": 3}, "sunlight_absorbed_by_an_opaque_piece_percent": 18, "daylight_through_a_10_nm_film_percent": 14, "width_of_hyperbolic_range_eV": 0.0, "absorption_of_a_small_sphere_in_water_um2_per_um3": {"400 to 700 nm": 8.8, "700 to 1350 nm": 1.6}, "mean_interband_ε2_from_800_to_2500_nm": 90}, "ground_state": {"method": "r²SCAN", "program": "dft", "energy_above_hull_meV_per_atom": 4, "magnetic_order": "antiferromagnetic"}, "notes_on_the_results": {"notes": ["The free electrons' plasma energy is 6.70 eV (7.1 across c and 5.7 along c). The plasmon is given for light polarised across c, where the crystal conducts best. That polarisation's ε₁ first rises through zero at 8.02 eV, but with an ε₂ of 3.1 that is too damped to count as a plasmon. With such a loss a zero counts only if its width is under a fifth of its energy, and this one's width is more than that energy. That polarisation has no plasmon up to 24 eV.", "For light polarised across c, the ε₂ of the transitions between bands is already over 1 at 0.3 eV, the lowest energy that is looked at, so no onset is given.", "The absorption of a small sphere of it in water has no strong, clear peak between 0.5 and 5 eV, but rises to 116 μm² per μm³ by 5 eV. The sphere's plasmon needs ε₁ near −3.5 and a small ε₂.", "From 7.68 eV to 8 eV, the highest that is looked at, ε₁ is negative for one polarisation and positive for another. But to count as hyperbolic it has to be larger in size than ε₂ in both, and no such range is 0.05 eV wide. Within that stretch it comes nearest at 7.86 eV, where ε is −0.10 + 3.2i across c and 0.08 + 3.0i along c."]}, "run_times": {"this_property": ["r²SCAN single point with independent-particle optics (5 atoms, 1,323 k-points, 95 bands, k·p interpolation between the k-points, spin-polarised): 3.6 min on 4 vCPUs (AMD EPYC)."]}}